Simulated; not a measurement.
{"formula": "YRhO3", "space_group": "C2/c", "property": "electric field gradients and quadrupole couplings", "method": {"name": "r²SCAN", "program": "dft", "known_error": "In our tests on 74 crystals, 83 quadrupole couplings of various elements lay typically 10% from the measured ones, and within 25% four times in five, though small ones can be far off."}, "notes": ["The gradients are for atoms at rest. Vzz is the tensor's principal value of largest size. A coupling is the size of eQVzz/h, for the isotope's tabulated quadrupole moment Q (Stone, IAEA, INDC(NDS)-0833, 2021). A site's number counts its element's sites in the structure's order.", "The remaining notes are on the crystal's structure and ground state.", "In our tests on compounds of Rh, Ir, Pd, Pt or Au with oxygen or a halogen, the gap in r²SCAN was typically 30 to 50% narrower than HSE06's, which may itself be too wide."], "caution": "The crystal's structure or ground state is in some doubt; see the notes after the results.", "values": {"sites": {"Y": {"Vzz_1e21_V_per_m2": 9.07, "asymmetry": 0.65}, "Rh1": {"Vzz_1e21_V_per_m2": -6.45, "asymmetry": 0.61}, "Rh2": {"Vzz_1e21_V_per_m2": 3.99, "asymmetry": 0.76}, "O1": {"Vzz_1e21_V_per_m2": 10.8, "asymmetry": 0.44, "Vzz_axis": "at 19° to its shortest bond (to Rh)", "isotope": "17O", "quadrupole_coupling_size_MHz": 6.71, "highest_NQR_line_MHz": 1.95}, "O2": {"Vzz_1e21_V_per_m2": 10.2, "asymmetry": 0.49, "Vzz_axis": "at 15° to its shortest bond (to Rh)", "isotope": "17O", "quadrupole_coupling_size_MHz": 6.32, "highest_NQR_line_MHz": 1.82}, "O3": {"Vzz_1e21_V_per_m2": 9.94, "asymmetry": 0.26, "Vzz_axis": "at 18° to its shortest bond (to Rh)", "isotope": "17O", "quadrupole_coupling_size_MHz": 6.15, "highest_NQR_line_MHz": 1.82}}}, "structure": {"cell": {"a": 9.795, "b": 5.483, "c": 9.269, "beta": 110.15}, "sites": [["Y", "8f", 0.1426, 0.186, 0.6345], ["Rh", "4c", 0.25, 0.25, 0], ["Rh", "4e", 0, 0.272, 0.25], ["O", "8f", 0.0662, 0.2282, 0.0613], ["O", "8f", 0.1489, 0.4622, 0.8179], ["O", "8f", 0.176, 0.0478, 0.3625]], "relaxed_in": "r²SCAN", "starting_structure": "a calculated one from the Alexandria database"}, "ground_state": {"method": "r²SCAN", "program": "dft", "energy_above_hull_meV_per_atom": 86, "magnetic_order": "none"}, "notes_on_the_results": {"notes": ["By Löwdin's projections, O1's p orbital along the axis of Vzz holds 1.50 electrons, and the two across it 1.74 each on average; O2's p orbital along the axis of Vzz holds 1.50 electrons, and the two across it 1.73 each on average; O3's p orbital along the axis of Vzz holds 1.51 electrons, and the two across it 1.74 each on average. These counts move charge from anions to cations, so they compare only between sites with like neighbours, and to about 0.03 electron. In our tests such counts followed large changes of a gradient, but not always those of about 10%.", "The remaining notes are on the crystal's structure and ground state.", "The crystal lies 86 meV per atom above another structure of this formula, one from the Materials Project in space group Pnma."]}, "run_times": {"this_property": ["r²SCAN single point with electric field gradients (20 atoms, 192 k-points): 8 s on 16 vCPUs (Intel Xeon).", "r²SCAN single point (20 atoms, 192 k-points): 7 s on 16 vCPUs (AMD EPYC).", "Together these used 4.0 vCPU-minutes."]}}